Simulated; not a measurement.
{"formula": "YTi2Al20", "space_group": "Fd-3m", "property": "core-level shift in X-ray photoemission", "of": {"line": "Al 2p", "reference": "aluminium, in space group 225"}, "method": {"name": "r²SCAN without spin–orbit coupling, with a core electron lifted to the Fermi level on one atom in a supercell of 46 atoms, and the valence electrons relaxed (ΔSCF). Our own script subtracts the reference crystal's result", "program": "VASP 6.6.1", "known_error": "In our tests on 43 lines of metals it missed the measured shifts by 0.3 eV on average, and Pd's and Pt's in intermetallics were about 0.6 too high."}, "notes": ["The sites of Al are numbered as the structure lists them, and a value without a site is the mean over its atoms.", "A positive shift is a higher binding energy than the reference's. The initial-state part is from the level's depth in the ground state, and the screening part is positive where the hole is screened less well than in the reference. Satellites, vibrations and surfaces are left out.", "The level's depth is from the crystal's own cell, and the screening part from two runs of the supercell with the same settings, with the hole and without. There the hole's atom is a species of its own, and the others may have softer PAW files.", "The reference was calculated at its measured structure."], "structure": {"origin_choice": 2, "cell": {"a": 14.566}, "sites": [["Y", "8a", 0.125, 0.125, 0.125], ["Ti", "16d", 0.5, 0.5, 0.5], ["Al", "16c", 0, 0, 0], ["Al", "48f", 0.4864, 0.125, 0.125], ["Al", "96g", 0.0595, 0.0595, 0.3249]], "relaxed_in": "r²SCAN", "starting_structure": "a guess, made by putting other elements into another crystal's structure, and relaxing or resizing it with learned potentials"}, "values": {"binding_energy_from_the_fermi_level_eV": 72.54, "binding_energy_shift_eV": -0.16, "initial_state_part_eV": -0.18, "screening_part_eV": 0.02, "binding_energy_from_the_fermi_level_by_site_eV": {"Al1": 72.95, "Al2": 72.37, "Al3": 72.56}, "binding_energy_shift_by_site_eV": {"Al1": 0.25, "Al2": -0.33, "Al3": -0.14}, "initial_state_part_by_site_eV": {"Al1": 0.4, "Al2": -0.5, "Al3": -0.12}, "screening_part_by_site_eV": {"Al1": -0.15, "Al2": 0.17, "Al3": -0.02}, "counted_from": "the Fermi level", "reference_counted_from": "the Fermi level"}, "ground_state": {"method": "r²SCAN", "program": "our DFT code", "energy_above_hull_meV_per_atom": 2, "magnetic_order": "none"}, "run_times": {"this_property": ["VASP, r²SCAN ground state with its core levels, 2 runs: 12 s (1 atom, 23×23×23 k-mesh) and 6.7 min (46 atoms, 5×5×5 k-mesh) on 16 vCPUs (AMD EPYC).", "VASP, r²SCAN ΔSCF core-level binding energy from a ground state and a core-hole run, 4 runs: from 77 s (27 atoms, 4×4×4 k-mesh) to 4.4 min (46 atoms, 3×3×3 k-mesh) on 16 vCPUs, summing to 12 min.", "Together these used 5.0 vCPU-hours.", "Its runs, timed or not, include those on its reference."]}}